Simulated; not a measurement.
{"formula": "CaHfTeO6", "space_group": "P-31c", "property": "electronic permittivity and Born charges", "method": {"name": "HSE06 perturbation theory, with the ions held, on the structure from r²SCAN", "program": "dft", "known_error": "In our tests of HSE06 on 19 crystals without moments, the electronic permittivity was typically 2% from the measured one, and at worst 35% too low."}, "notes": ["The indices and the reflectance, at normal incidence, hold well below the gap and above the vibrations, and the polarisability is by Clausius and Mossotti's relation. A single permittivity is a mean over directions, and the single index and the reflectance follow from the mean electronic permittivity. The principal indices are listed lowest first, and the birefringence is their spread.", "Tensors have x along a and y in the plane of a and b, and a Born tensor is that of the atom at its site's listed position, with a row for each direction of the field.", "The structure's stability wasn't tested in HSE06.", "The values leave out spin–orbit coupling.", "The remaining notes are on the crystal's structure and ground state.", "The gap in r²SCAN is typically 20 to 30% too narrow, by our tests."], "values": {"electronic_permittivity": 3.32, "refractive_index": 1.82, "principal_refractive_indices": [1.683, 1.889, 1.889], "birefringence": 0.206, "reflectance_below_the_gap": 0.085, "electronic_polarisability_Å3_per_formula_unit": 12.7, "electronic_permittivity_tensor": [[3.57, 0, 0], [0, 3.57, 0], [0, 0, 2.83]], "born_charges_e": [{"site": "Ca", "mean": 2.63, "tensor": [[2.49, -0.07, 0], [0.07, 2.49, 0], [0, 0, 2.89]]}, {"site": "Hf", "mean": 4.69, "tensor": [[5.55, 0, 0], [0, 5.55, 0], [0, 0, 2.97]]}, {"site": "Te", "mean": 4.81, "tensor": [[5.47, 0, 0], [0, 5.47, 0], [0, 0, 3.5]]}, {"site": "O", "mean": -2.02, "tensor": [[-2.65, -0.51, 0.3], [-0.41, -1.85, -0.35], [0.24, -0.42, -1.56]]}]}, "structure": {"cell": {"a": 5.349, "c": 9.855}, "sites": [["Ca", "2b", 0, 0, 0], ["Hf", "2c", "1/3", "2/3", 0.25], ["Te", "2d", "2/3", "1/3", 0.25], ["O", "12i", 0.0223, 0.3794, 0.641]], "relaxed_in": "r²SCAN", "starting_structure": "a calculated one from the Alexandria database"}, "ground_state": {"method": "r²SCAN", "program": "dft", "energy_above_hull_meV_per_atom": 27, "magnetic_order": "none"}, "run_times": {"this_property": ["HSE06 single point (18 atoms, 12 k-points): 10 s on 16 vCPUs (AMD EPYC).", "HSE06 DFPT permittivity and Born charges with their ground state (18 atoms, 12 k-points, further k-points of its own for the field's response): 53 s on 16 vCPUs (AMD EPYC).", "Together these used 17 vCPU-minutes."]}}